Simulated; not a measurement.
{"formula": "Fe2CuGe2", "space_group": "Pmma", "property": "surface energy and work function", "of": {"face": "(0 0 1)", "terminations": ["Ge, with Fe at 0.25 Å beneath it as cut", "Ge, with 2 Fe at 0.94 Å beneath it as cut"]}, "method": {"name": "r²SCAN on a slab", "program": "dft", "known_error": "In our r²SCAN tests on four faces of Fe and Ni, work functions were 0.25 to 1.0 eV too low, and Fe's mean surface energy matched measurement; other magnets' are untested."}, "notes": ["The slab was started in the crystal's magnetic order, and no other was tried at the face.", "The surface stress is rough: in our test on one face of a metal, it went from 0.8 to 1.9 N/m with the mesh and the thickness.", "The moments are sizes, for each element's outermost atoms, however deep those lie. Each is within a sphere whose radius is about 0.4 of its atom's shortest bond, so a change in that bond at the face changes the value by that alone.", "The cut breaks 20.5 Fe–Ge (2.46 Å), 10.2 Cu–Ge (2.81 Å) and 10.2 Fe–Fe (2.68 Å) bonds per nm², for the two new faces together.", "The slab's two sides differ, so its energy and stress are their means, and any pair of numbers is in the order of the terminations.", "The slab is bare and stoichiometric. A learned potential (PET-OMat) chose its cut and starting positions, from which r²SCAN relaxed it, with its middle held. A reconstruction may have been missed, and no other thickness was tried.", "The remaining notes are on the crystal's structure and ground state.", "r²SCAN puts the magnetic metals Cr, Fe and Co too low in energy beside many of their compounds, so one that has been made can seem unstable, most of all where that element is among its competing phases.", "r²SCAN can give a metal moments that are too large, or that the real one lacks, and can choose the wrong order."], "caution": "The crystal's structure or ground state is in some doubt; see the notes after the results.", "values": {"mean_surface_energy_J_per_m2": 1.55, "work_function_eV": [4.89, 4.58], "mean_tensile_surface_stress_averaged_over_directions_N_per_m": 0.5, "outer_atoms_move_out_from_slab_middle_A": [{"Ge": 0.04}, {"Ge": -0.22}], "moment_within_spheres_of_topmost_atoms_μB": [{"Fe": 2.84}, {"Fe": 2.48}], "their_moment_within_spheres_in_the_crystal_μB": [{"Fe": 2.37}, {"Fe": 2.22}]}, "structure": {"cell": {"a": 4.918, "b": 3.97, "c": 6.92}, "sites": [["Fe", "2a", 0, 0, 0], ["Fe", "2e", 0.25, 0, 0.3447], ["Cu", "2d", 0, 0.5, 0.5], ["Ge", "2e", 0.25, 0, 0.6913], ["Ge", "2f", 0.25, 0.5, 0.1356]], "relaxed_in": "r²SCAN", "starting_structure": "a measured one from the Crystallography Open Database", "slab": {"atoms": 40, "thickness_A": 13.8, "surface_cell": {"a": 4.92, "b": 7.94, "gamma": 90.0}}}, "ground_state": {"method": "r²SCAN", "program": "dft", "energy_above_hull_meV_per_atom": 52, "magnetic_order": "antiferromagnetic"}, "notes_on_the_results": {"notes": ["Another cut of this face gives 1.62 J/m², as the mean of its two sides.", "Another cut of this face gives 1.67 J/m².", "The remaining notes are on the crystal's structure and ground state.", "Against the structure on which the magnetic orders were first compared, the lowest one's relaxation strains the crystal by up to 2.6% and shifts atoms by up to 0.12 Å."]}, "run_times": {"this_property": ["The learned potential PET-OMat, first guess at the structure, which DFT may not use (20 atoms): 8 s on 4 vCPUs (AMD EPYC).", "The learned potential PET-OMat, screening and relaxations of candidate slabs, 3 runs (at most 96 atoms): from 59 s (1 face) to 4.1 min (11 faces) on 16 vCPUs (AMD EPYC), summing to 6.3 min.", "r²SCAN relaxation in a fixed cell, 6 runs (spin-polarised, cell with vacuum): from 2.1 min (40 atoms, 40 k-points, 5 steps) to 7.3 min (60 atoms, 25 k-points, 5 steps) on 16 vCPUs (AMD EPYC), summing to 27 min.", "r²SCAN single point, 9 runs (spin-polarised): from 76 s (20 atoms, 686 k-points) to 6.1 min (60 atoms, 49 k-points, cell with vacuum) on 16 vCPUs (AMD EPYC), summing to 27 min.", "Together these used 16 vCPU-hours.", "These runs were for 6 cuts of its faces together."]}}